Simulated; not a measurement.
{"step": "Ir(C2H4)2(acac)* → Ir(C2H4)(acac)* + C2H4*", "covered_by": "C2H5*, 8 in the cell, or 5.0 a nm²", "abbreviations": {"acac": "acetylacetonate, C5H7O2"}, "face": "Ir(111)", "about": "Part of a network of reactions for the thermal atomic layer deposition of Ir on itself. The slab was cut from the crystal at rev-vdW-DF2's lattice (a = 3.859 Å), and is 11.1 Å thick, with its lowest 67% of atoms held. In rev-vdW-DF2's tests of this slab with Cl, CO and an adatom, a finer k-mesh than the energies' moved an energy of adsorption by up to 0.02 eV (1.0%), a wider cell (where the site was the same) by 0.05 eV (2.3%), and more held layers by 0.06 eV (2.9%), where the percentages are of those energies' mean size.", "method": "Plane-wave PAW DFT in our DFT code. rev-vdW-DF2 made the structures and vibrations, from starts that learned potentials proposed, and r²SCAN+rVV10, optB88-vdW and RPBE are single points on those structures. optB88-vdW is close kin to rev-vdW-DF2, so their agreement shows little. RPBE has no dispersion, so it binds large fragments too weakly, to the slab and to each other. A star marks what is adsorbed. Energies are electronic, with no zero-point energy unless they say so. PET-MAD ran with D3 dispersion. The slab is Ir150, with its lowest 100 atoms held, in a cell of 1.61 nm² by 32.5 Å, with a dipole correction. Its k-mesh is 2×2 shifted for structures and 3×3 shifted for energies, which are extrapolated from a Gaussian smearing of 0.2 eV. Each energy had a search for lower electronic states. rev-vdW-DF2's also tested for a magnet, and the other methods have spin only where it found one. In a bond or a structure the slab's atoms are marked (s) and the layer's (l), and z is from the slab's highest atom under the layer alone. Atoms count as bonded within 1.22 times the sum of their covalent radii plus 0.1 Å, and hollows of different stacking aren't told apart. Wavenumbers are with the slab held still, so by the reduced mass the stretch of a bond to one of its atoms is too low, by up to about half where that atom is much the lighter. The layer is held still too, so the stretch of a heavy atom's bond to one of its light atoms can be several times too low. The layer's copies are spectators, and whatever the equation names is added to them. Every structure has that same count, which stay whole on the slab but are arranged anew, and its energy is taken against the layer alone, as its own search arranged it, which needn't be the lowest way. What is added can squeeze the spectators into the rest of a small cell, which can cost more than on a wide face at this coverage. Only a metal atom that is added, bare or in a complex, may bond to spectators, and not if one of its ligands is their like. Any other bond to one counts as another species, and so as another step. Whether such a layer would form, or last at a process's temperature, isn't tested here. Each reactant and product is at its lowest found, in a cell of its own with the whole layer. But Ir(C2H4)2(acac)* was sought by landing the free molecule, so a lower form may lie behind a barrier. A path may pass through such a form, and the values still count from the given one.", "the_layer_alone_in_rev-vdW-DF2": {"copies_by_their_bonds": {"C to 1 Ir": 8}}, "search": "The learned potential PET-MAD began 64 scans, tried tops in 176 further arrangements of the spectators, and refined the lowest. DFT tried 2 of its lowest paths, and a lower one may exist. Moves between sites, of the spectators too, are taken to be faster than the step.", "known_errors": ["Against 15 barriers of small molecules on Ru, Rh, Ir and NiAl, derived from measurements (three are those of functionals that match molecular beams, one of them RPBE), the mean absolute error was 0.41 eV (46% of the mean size) in rev-vdW-DF2, 0.50 (55%) in r²SCAN+rVV10, 0.35 (39%) in optB88-vdW and 0.16 (18%) in RPBE. On average rev-vdW-DF2 put the 7 from the gas 0.56 eV (77%) too low, the 5 splittings on the surface 0.29 eV (31%) too low and the 3 recombinations 0.28 eV (22%) too high. In rev-vdW-DF2, 29 differences between them of over 0.2 eV (0.87 on average) were 58% off, and 86% had the right sign. So rev-vdW-DF2 missed our pass mark (0.2 eV and 25%, with differences under 50% off and 85% right in sign). RPBE met it. Trends between faces are barely tested. No measured case had a halogen, a precursor or a large ligand, or was on Mo or a silicide.", "In all 26 whole reactions that were checked against tabulated enthalpies (of metal halides, carbonyls and RuO₄), all four methods put the way from the gaseous precursor to the film too far uphill, by a mean 1.6 to 1.9 eV a molecule (47% to 57% of the mean size). Their spread doesn't show this error, and how it's shared among the steps is unknown.", "That check is of clean faces. Among spectators only two values were checked, water's binding among O on Ru and CO's barrier to burning among O on Rh (with 0.44 of a layer, against the measured 0.5), and the mean absolute error was 0.18 eV (20% of the mean size) in rev-vdW-DF2, 0.33 (37%) in r²SCAN+rVV10, 0.18 (21%) in optB88-vdW and 0.27 (30%) in RPBE. These are too few for a pass.", "A lower arrangement may exist. A fragment that is no step's reactant has seldom had such a start.", "Of 161 random states and tops on covered faces, a search twice as long from another seed found one lower by over 0.1 eV for 29 (18%), by 1.12 eV at most, and only a higher one for 25. It found one for 1 of the 2 that had none.", "In 14 random cases with no spin in the narrower cells, VASP's r²SCAN+rVV10 gave the saddles' heights over their two ends within 0.008 eV of this program's on average (1.0% of their mean size), and 0.04 eV at worst."], "outcome": "The top is a saddle that was converged on DFT's forces, with a negative curvature along its mode. DFT relaxations from its two sides gave the structures before and after it. Those could stop at 0.05 eV/Å, so either may be a shelf and no true minimum. It's the highest point of a path of several stages, not all of which DFT followed.", "top_above_the_reactants_eV": {"covered": {"rev-vdW-DF2": 1.98, "r²SCAN+rVV10": 1.78, "optB88-vdW": 2.05, "RPBE": 3.82, "range": "2.04 eV, 85% of their mean size (0.27 eV without RPBE)"}, "clean": {"rev-vdW-DF2": 0.41, "r²SCAN+rVV10": 0.39, "optB88-vdW": 0.46, "RPBE": 0.54}}, "top_above_the_free_molecule_eV": {"covered": {"rev-vdW-DF2": 1.2, "r²SCAN+rVV10": 0.89, "optB88-vdW": 1.0, "RPBE": 4.29, "range": "3.40 eV, 184% of their mean size (0.31 eV without RPBE)", "signs": "agree"}, "clean": {"rev-vdW-DF2": -2.07, "r²SCAN+rVV10": -2.67, "optB88-vdW": -2.02, "RPBE": 0.87}}, "rise_of_the_top_from_the_clean_face_eV": {"rev-vdW-DF2": 3.27, "r²SCAN+rVV10": 3.55, "optB88-vdW": 3.02, "RPBE": 3.42, "range": "0.53 eV, 16% of their mean size (0.53 eV without RPBE)", "signs": "agree"}, "rates": {"about": "By transition-state theory, at kT/h over the highest in free energy of the top and the two sides, with no tunnelling, diffusion or count of equivalent paths. Where two fragments meet, a constant is per site, and is to be multiplied by both coverages. The adsorbate's atoms vibrate harmonically on a rigid slab, with imaginary modes and those under 50 cm⁻¹ raised to that, which understates the entropy of what is loosely bound. They leave out the layer's own vibrations and the entropy of its arrangements. The products apart have no energy here, so no rise to them is counted.", "°C": [200, 300, 400], "forward": {"rev-vdW-DF2_zero_point_change_to_the_top_eV": -0.13, "rev-vdW-DF2_prefactor_over_the_top_at_300_°C_per_s": "1.9e+13", "log10_rate_constant_per_s": {"rev-vdW-DF2": [-6.5, -3.0, -0.4], "r²SCAN+rVV10": [-4.4, -1.2, 1.0], "optB88-vdW": [-7.3, -3.6, -1.0], "RPBE": [-26.1, -19.2, -14.2], "range": [21.7, 18.0, 15.2], "range_without_RPBE": [2.9, 2.4, 2.0]}}, "from_the_gas": {"about": "Of an ideal gas that is trapped at every collision, and then either leaves or takes this step, on 15 sites a nm². It assumes a free way to where the path begins, which may be a ready hole in the layer, so the real chance may be orders of magnitude lower.", "collisions_per_site_and_s_at_10_Pa": [4300.0, 3900.0, 3600.0], "log10_chance_per_collision_if_the_way_in_is_free": {"rev-vdW-DF2": [-17.0, -14.7, -13.0], "r²SCAN+rVV10": [-13.7, -11.9, -10.7], "optB88-vdW": [-14.9, -12.9, -11.5], "RPBE": [-49.9, -41.8, -36.1], "range": [36.2, 29.9, 25.4], "range_without_RPBE": [3.3, 2.8, 2.3]}}}, "in_rev-vdW-DF2": {"apart": {"Ir(C2H4)2(acac)*": "it lies clear of the slab"}, "along_the_path": {"before": {"eV_against_the_top_on_the_structures_mesh": -0.38, "parting_Ir1–C11_Å": 2.19, "bonded": "Ir to 3 Ir"}, "top": {"eV_against_the_top_on_the_structures_mesh": 0.0, "parting_Ir1–C11_Å": 2.82, "bonded": "Ir to 3 Ir"}, "after": {"eV_against_the_top_on_the_structures_mesh": -0.75, "parting_Ir1–C11_Å": 5.66, "bonded": "Ir to 3 Ir"}}, "at_the_top": {"bonds_to_the_slab_Å": {"Ir1–Ir(s)": [2.57, 2.64, 2.67]}, "own_bonds_Å": {"Ir1–C2": 2.13, "Ir1–C5": 2.17, "C2–C5": 1.41, "C8–C11": 1.34, "C14–C18": 1.52, "Ir1–O19": 2.1, "C18–O19": 1.3, "C18–C20": 1.39, "C20–C22": 1.44, "C22–C23": 1.52, "C22–O27": 1.24}, "bader_charge_e": -0.14, "bader_charges_e": {"Ir1": 0.44, "C2": -0.1, "C5": -0.1, "C8": -0.04, "C11": -0.07, "C14": 0.01, "C18": 0.71, "O19": -1.09, "C20": -0.09, "C22": 0.91, "C23": -0.01, "O27": -1.14}, "work_function_eV": {"the_layer_alone": 4.59, "with_it": 4.37}, "wavenumbers_cm-1": "42i 37 48 54 61 65 78 83 99 109 119 126 150 161 163 168 186 194 221 237 252 259 283 350 374 412 458 494 542 608 635 706 762 802 812 876 887 901 917 929 945 978 989 992 1005 1010 1011 1178 1180 1189 1192 1204 1315 1330 1339 1345 1378 1411 1414 1426 1430 1438 1449 1492 1595 1612 2737 2947 2954 3009 3013 3021 3026 3041 3043 3044 3082 3108 3114 3122 3135", "to_the_nearest_spectators_Å": ["H12–H(l) 1.98", "H3–H(l) 2.03", "H3–H(l) 2.22"], "structure_Å": "Ir1 0.00 0.00 2.00; C2 1.77 -0.97 2.67; H3 2.20 -1.67 1.92; H4 2.45 -0.22 3.07; C5 0.71 -1.43 3.47; H6 0.58 -1.02 4.48; H7 0.28 -2.42 3.30; C8 -2.14 -1.15 4.53; H9 -1.89 -0.58 5.43; H10 -2.13 -2.24 4.63; C11 -2.40 -0.56 3.36; H12 -2.70 -1.13 2.48; H13 -2.47 0.52 3.26; C14 -1.50 2.33 5.20; H15 -1.59 3.27 4.63; H16 -1.53 2.57 6.27; H17 -2.38 1.72 4.96; C18 -0.21 1.63 4.81; O19 -0.07 1.44 3.53; C20 0.68 1.32 5.83; H21 0.30 1.52 6.84; C22 2.06 0.92 5.77; C23 2.71 0.54 7.09; H24 2.65 -0.56 7.20; H25 3.78 0.81 7.07; H26 2.23 0.99 7.96; O27 2.75 0.89 4.74; Ir(s) -1.48 0.71 -0.11; Ir(s) -0.14 -1.64 -0.06; Ir(s) 1.24 0.70 -0.14; H(l) -1.62 -2.78 2.31; H(l) 4.18 -1.83 2.32; H(l) 2.99 -3.68 2.44"}}, "notes": ["Ir(C2H4)2(acac)* is bound differently on the clean face (Ir to 3 Ir; C to 1 Ir (×2); O to 1 Ir), so the two faces' values are of unlike states.", "On the clean face, the reactants are still whole on both sides of the saddle, so it only changes how they're bound.", "The two faces' tops are bound in unlike ways, so their difference includes a change of path.", "In RPBE the reactant lies above the free molecule at this structure, so barriers and rates from that state mean little there."], "doubts": ["The barrier to getting through the layer from the gas has no estimate here, and may be what limits this step.", "Some of these results are doubtful; see the notes after them."], "notes_on_the_results": {"doubts": ["On PET-MAD 23 of 112 starts of Ir(C2H4)2(acac)* on the clean face broke up, so it may split as it lands. Its state is only the lowest that stayed whole."]}, "run_times": ["a search for a fragment's layers with the learned potential PET-MAD (262 atoms): 10,130 s on 16 vCPUs (Intel Xeon).", "anneals by molecular dynamics, and relaxations with a learned potential, and not DFT (206 atoms): 60 s on one shared H100.", "relaxations with a learned potential, and not DFT (206 atoms): 1 s on one shared H100.", "rev-vdW-DF2 relaxation of a slab in our DFT code, 4 runs (206 atoms): 205 to 433 s each on 16 vCPUs (AMD EPYC, Intel Xeon).", "rev-vdW-DF2 single point on a slab in our DFT code, with a search for lower electronic states, 3 runs (206 to 233 atoms): 805 to 1,557 s each on 32 vCPUs (AMD EPYC, Intel Xeon).", "a search for a fragment's poses with the learned potential PET-MAD (177 atoms): 3,212 s on 16 vCPUs (AMD EPYC).", "a search for a step's saddles with the learned potential PET-MAD, 2 runs (177 to 233 atoms): 5,527 to 17,633 s each on 16 vCPUs (AMD EPYC, Intel Xeon).", "a search for a fragment's poses among spectators with the learned potential PET-MAD (233 atoms): 4,089 s on 16 vCPUs (Intel Xeon).", "rev-vdW-DF2 search for a saddle and its ends in our DFT code, with the learned potential PET-MAD choosing the steps (233 atoms): 3,769 s on 32 vCPUs (AMD EPYC).", "r²SCAN+rVV10 single point on a slab in our DFT code, with a search for lower electronic states, 2 runs (206 to 233 atoms): 415 to 425 s each on 32 vCPUs (AMD EPYC).", "optB88-vdW single point on a slab in our DFT code, with a search for lower electronic states, 2 runs (206 to 233 atoms): 143 to 207 s each on 32 vCPUs (AMD EPYC, Intel Xeon).", "RPBE single point on a slab in our DFT code, with a search for lower electronic states, 2 runs (206 to 233 atoms): 195 to 228 s each on 32 vCPUs (Intel Xeon).", "rev-vdW-DF2 single point on a slab in our DFT code, with a search for lower electronic states (206 atoms): 124 s on 16 vCPUs (AMD EPYC).", "rev-vdW-DF2 force constants of an adsorbate by finite differences in our DFT code, 5 runs (233 atoms): 2,829 to 5,082 s each on 16 vCPUs (AMD EPYC, Intel Xeon)."]}